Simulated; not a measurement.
{"conductor": "Ru (hcp)", "grain_boundary": "asymmetric 53° boundary (12 -10 -2 3)/(-4 -6 10 13)", "guest": "O", "series": ["One O atom in each repeat of the asymmetric 53° boundary (12 -10 -2 3)/(-4 -6 10 13) of Ru (hcp)"], "method_of_the_energies": "Plane-wave PAW DFT in our DFT code, at 0 K, without vibrations or spin–orbit coupling. The periodic cell has 288 atoms, and two boundaries about 15 Å apart, which an inversion makes alike. r²SCAN relaxed its atoms (to 0.015 eV/Å, on a coarser mesh, and without the program's test for saddles) and its third vector. The energies are single points on a mesh of 16 k-points in the whole zone, in a single layer along the normal, with a Gaussian smearing of 0.15 eV extrapolated to none, and with the search for lower electronic states on. Those in PBEsol and RPBE are on r²SCAN's structures, scaled evenly to each method's own bulk volume. The plane waves fade out smoothly around 540 eV in r²SCAN, 510 eV in PBEsol and 510 eV in RPBE. The segregation energy is the cost of moving the guest to the boundary from the perfect crystal, so a negative one favours the boundary. In the perfect crystal the guest has the lowest of 3 forms that r²SCAN relaxed, in holes that a learned potential proposed or in an atom's place. That cell is fixed, and has 144 sites and 66 k-points. Any of the host's atoms that are gained or lost count at the bulk's energy. The clean boundary has the same cutoffs and k-points.", "method_of_the_resistance": "Landauer transmission at zero bias between two semi-infinite perfect crystals, from plane-wave PAW DFT in our DFT code, in r²SCAN, PBEsol and LAK (the meta-GGA of Lebeda, Aschebrock and Kümmel), all on one structure. The junction's potential comes from a slab of 432 atoms, with about 15 Å or more of each crystal, k-points that span 38 Å or more, a Gaussian smearing of 0.1 eV and no search for lower electronic states. Each crystal's potential comes from a bulk run of its own. The plane waves fade out smoothly around 540 eV in r²SCAN, 510 eV in PBEsol and 570 eV in LAK. The conductance per area, G, is averaged over the electrons' energies at 300 K, with the atoms at rest, and is summed over 42 inequivalent k-points in r²SCAN, on a fixed mesh of 10×8. With G₁ and G₂ the perfect crystals' ballistic conductances, the specific resistance is 1/G − (1/G₁ + 1/G₂)/2, a formula that takes the arriving electrons' directions to be randomised. 1 fΩ m² is 10⁻¹⁵ Ω m². The junction is one boundary of the periodic cell, cut midway to the next on each side, and not relaxed again. The program's second, refined self-consistent run was left out.", "structure_found_by": "The clean boundary is the lowest that r²SCAN relaxed after a search on learned potentials. The learned potential PET-MAD relaxed one O atom in each of 181 of the boundary's holes, which gave 161 unlike sites that lie within 4 Å of its plane and beside a disturbed atom. This series takes that potential's three lowest, and others spread evenly over its ranks. This one was number 3 from the lowest, and r²SCAN relaxed it, with no annealing. The guests repeat with the cell.", "tests": "For three lone O and C atoms at such boundaries in Ru and Cu, finer meshes at the boundary changed the segregation energy by at most 0.025 eV (2.5%). A finer sum over k-points, with 15 Å of each crystal in place of 11, changed the added resistance by at most 3% of itself. Thicker grains weren't tested with a guest. Without one, grains about 1.7 times as thick changed the resistance by 7% in MoSi2, by 4% in Cu and by under 2% in seven other conductors. On 15 ordered grain boundaries in 11 conductors, 25 Å of each crystal in the slab changed the resistance by at most 0.5%. As a second code, SIESTA with TBtrans repeated 21 of our smaller general boundaries and faults in PBEsol, on the same structures and by the same formula. Of those, 9 had guests, and all were drawn at random. Our DFT code's whole resistance differed from SIESTA's by a median 0.9%, and by at most 19%.", "lab_check": "We found no usable measurement of what a known amount of an impurity adds to a boundary's resistance. On elemental metals' clean boundaries this method missed its lab check, as in earlier studies, since real polycrystals resisted up to several times as much. These energies haven't been compared with measurements.", "geometry": {"chosen": "At random, from the boundaries with unlike planes on the two sides that fit a small periodic cell, are turned by over 15° and lie over 10° from a symmetric one. It stands for a general boundary, but isn't a draw from a real film's.", "lower grain": {"plane": "(12 -10 -2 3)", "along_x": "[-1 -4 5 -6]"}, "upper grain": {"plane": "(-4 -6 10 13)", "along_x": "[-1 -4 5 -6]"}, "disorientation_deg": 53, "that_smallest_equivalent_rotation's_axis_from_the_boundary's_normal_deg": 54, "largest_strain_of_either_grain_in_the_plane_percent": 0.12, "r²SCAN_lattice_constants_A": [2.704, 2.704, 4.262]}, "guests_per_nm2": 0.77, "segregation_energy_eV": {"r²SCAN": -2.41, "PBEsol": -2.49, "RPBE": -2.24}, "resistance": {"r²SCAN": {"specific_resistance_fOhm_m2": 0.794, "conductance_per_fOhm_m2": 0.7017, "perfect_crystal's_ballistic_conductance_per_fOhm_m2": {"lower grain": 1.47, "upper grain": 1.73}, "percent_of_channels_reflected": {"lower grain": 52.2, "upper grain": 59.3}, "percent_that_must_reflect_for_want_of_a_channel_at_the_same_wavevector_of_this_cell": {"lower grain": 0.0, "upper grain": 15.0}, "change_in_the_resistance_on_every_other_k_point_percent": 1.0}, "PBEsol": {"specific_resistance_fOhm_m2": 0.794, "conductance_per_fOhm_m2": 0.7007, "perfect_crystal's_ballistic_conductance_per_fOhm_m2": {"lower grain": 1.46, "upper grain": 1.72}, "percent_of_channels_reflected": {"lower grain": 52.0, "upper grain": 59.2}, "percent_that_must_reflect_for_want_of_a_channel_at_the_same_wavevector_of_this_cell": {"lower grain": 0.0, "upper grain": 15.0}, "change_in_the_resistance_on_every_other_k_point_percent": 0.8}, "LAK": {"specific_resistance_fOhm_m2": 0.804, "conductance_per_fOhm_m2": 0.6973, "perfect_crystal's_ballistic_conductance_per_fOhm_m2": {"lower grain": 1.47, "upper grain": 1.73}, "percent_of_channels_reflected": {"lower grain": 52.5, "upper grain": 59.7}, "percent_that_must_reflect_for_want_of_a_channel_at_the_same_wavevector_of_this_cell": {"lower grain": 0.0, "upper grain": 15.0}, "change_in_the_resistance_on_every_other_k_point_percent": 1.1}}, "its_range_across_methods_as_percent_of_their_mean": 1.4, "resistivity_that_one_such_boundary_across_a_line_every_10_nm_would_add_uOhm_cm": {"r²SCAN": 7.94, "PBEsol": 7.94, "LAK": 8.04}, "the_clean_boundary": {"r²SCAN_energy_J_m2": 2.04, "specific_resistance_fOhm_m2": {"r²SCAN": 0.787, "PBEsol": 0.787, "LAK": 0.795}}, "added_resistance": {"fOhm_m2": {"r²SCAN": 0.008, "PBEsol": 0.006, "LAK": 0.009}, "as_percent_of_the_clean": {"r²SCAN": 1.0, "PBEsol": 0.8, "LAK": 1.1}, "agreement": "It's within our margin of 1.5% in every method.", "fOhm_m2_on_every_other_k_point": {"r²SCAN": 0.01, "PBEsol": 0.008, "LAK": 0.012}}, "the_boundary": {"about": "In r²SCAN, against the perfect crystal with as many atoms. An atom is disturbed if its dozen or so nearest neighbours lie, as a root mean square, over 0.26 Å from their places on either side. Those counts, the distances and the holes are of the host's atoms alone. A guest's neighbours reach to 1.25 times its shortest bond to another element, allowing for the atoms' sizes.", "guests": [{"height_over_the_boundary's_plane_A": 0.8, "neighbours_A": [["Ru", 2.05], ["Ru", 2.05], ["Ru", 2.07], ["Ru", 2.09], ["Ru", 2.24]], "Voronoi_volume_A3": 11.5, "Bader_charge_e": -1.01}], "the_guest_in_the_bulk": {"sort": "an added atom", "neighbours_A": [["Ru", 1.88], ["Ru", 1.91], ["Ru", 1.91], ["Ru", 1.91]], "Voronoi_volume_A3": 9.9, "Bader_charge_e": -0.98}, "farthest_that_a_host_atom_moved_A": 0.47, "with_the_guests": {"repeat's_area_A2": 129.8, "excess_volume_A3_per_A2": 0.29, "disturbed_atoms_per_nm2": 34.7, "thickness_of_their_layer_A": 5.8, "change_in_pairs_within_3.24_A_per_nm2": {"Ru–Ru": -17.7}, "shortest_distances_A": {"Ru–Ru": {"here": 2.32, "in_the_bulk": 2.64}}, "roomiest_hole's_distance_to_its_atoms_A": {"here": 2.25, "in_the_bulk": 1.89}}, "clean": {"repeat's_area_A2": 129.8, "excess_volume_A3_per_A2": 0.25, "disturbed_atoms_per_nm2": 33.9, "thickness_of_their_layer_A": 5.7, "change_in_pairs_within_3.24_A_per_nm2": {"Ru–Ru": -14.6}, "shortest_distances_A": {"Ru–Ru": {"here": 2.32, "in_the_bulk": 2.64}}, "roomiest_hole's_distance_to_its_atoms_A": {"here": 2.17, "in_the_bulk": 1.89}}}, "structure": {"repeat_in_the_plane_A": [[11.129, 0.0, 0.0], [1.6223, 11.665, 0.0]], "lower_crystal": {"fills_the_heights_below_A": 0.0, "vectors_A": [[11.129, 0.0, 0.0], [1.6223, 11.665, 0.0], [-1.6306, -4.7782, 0.208]], "atoms_A": [["Ru", 2.94, 4.907, -0.087], ["Ru", 1.634, 3.527, 1.751]]}, "atoms_between_A": [["Ru", 9.812, 6.757, 0.093], ["Ru", 1.306, 0.129, 0.122], ["Ru", 8.185, 1.976, 0.271], ["Ru", 1.296, 7.016, 0.345], ["Ru", 8.174, 8.872, 0.52], ["Ru", 10.802, 2.24, 0.527], ["Ru", 6.544, 4.091, 0.679], ["Ru", 10.783, 9.119, 0.75], ["Ru", 6.524, 10.976, 0.917], ["Ru", 9.162, 4.347, 0.92], ["Ru", 4.899, 6.189, 1.129], ["Ru", 9.148, 11.227, 1.176], ["Ru", 3.266, 1.408, 1.308], ["Ru", 7.525, 6.459, 1.371], ["Ru", 5.881, 1.672, 1.56], ["Ru", 3.246, 8.319, 1.579], ["Ru", 1.645, 3.537, 1.732], ["Ru", 5.87, 8.579, 1.782], ["Ru", 1.611, 10.409, 1.963], ["Ru", 4.271, 3.766, 1.976], ["Ru", 11.133, 5.647, 2.176], ["Ru", 4.234, 10.675, 2.239], ["Ru", 9.5, 0.844, 2.35], ["Ru", 2.615, 5.9, 2.438], ["Ru", 0.988, 1.128, 2.606], ["Ru", 9.499, 7.749, 2.63], ["Ru", 7.847, 2.967, 2.77], ["Ru", 12.098, 8.009, 2.87], ["Ru", 10.486, 3.252, 3.007], ["Ru", 7.842, 9.858, 3.038], ["Ru", 6.253, 5.046, 3.207], ["Ru", 10.468, 10.103, 3.274], ["Ru", 8.874, 5.308, 3.419], ["Ru", 4.569, 0.296, 3.442], ["Ru", 4.577, 7.185, 3.622], ["Ru", 7.153, 0.563, 3.641], ["Ru", 7.172, 7.492, 3.814], ["Ru", 2.959, 2.356, 3.832], ["Ru", 5.584, 2.626, 4.052], ["Ru", 2.902, 9.277, 4.103], ["Ru", 1.328, 4.488, 4.275], ["Ru", 5.534, 9.532, 4.328], ["Ru", 12.404, 11.375, 4.391], ["Ru", 4.002, 4.77, 4.422], ["Ru", 9.12, 1.843, 4.683], ["Ru", 10.878, 6.624, 4.72], ["Ru", 2.241, -0.014, 4.731], ["Ru", 2.298, 6.857, 4.94], ["Ru", 0.606, 2.098, 5.049], ["Ru", 9.153, 8.778, 5.106], ["Ru", 7.558, 3.938, 5.297], ["Ru", 7.467, 10.865, 5.507], ["Ru", 11.757, 8.995, 5.536], ["Ru", 10.168, 4.205, 5.586], ["Ru", 5.929, 6.085, 5.655], ["Ru", 8.508, 6.378, 5.659], ["Ru", 10.059, 11.135, 5.663], ["Ru", 4.214, 1.225, 5.867], ["Ru", 4.237, 8.093, 6.051], ["Ru", 2.767, 3.36, 6.174], ["Ru", 7.032, 1.472, 6.451], ["Ru", 6.937, 8.525, 6.546], ["Ru", 5.35, 3.61, 6.552], ["Ru", 0.481, 0.317, 6.744], ["Ru", 4.957, 10.391, 6.799], ["Ru", 3.754, 5.552, 6.844], ["Ru", 1.208, 5.312, 6.87], ["Ru", 9.48, 1.829, 7.042], ["Ru", 2.424, 9.553, 7.309], ["Ru", 10.114, 6.31, 7.466], ["O", 5.416, 1.836, 7.652], ["Ru", 7.49, 5.935, 7.775], ["Ru", 11.214, 10.765, 7.784], ["Ru", 8.543, 10.491, 7.854], ["Ru", 1.6, 2.345, 7.906], ["Ru", 5.28, 7.199, 8.121], ["Ru", 10.503, 3.816, 8.184], ["Ru", 7.846, 3.487, 8.282], ["Ru", 2.592, 7.119, 8.286], ["Ru", 4.595, 0.138, 8.445], ["Ru", 11.43, 8.307, 8.461], ["Ru", 3.633, 11.581, 8.675], ["Ru", 8.78, 8.052, 8.783], ["Ru", 5.506, 4.731, 8.879], ["Ru", 2.895, 4.45, 9.019], ["Ru", 10.809, 1.093, 9.093], ["Ru", 6.554, 9.321, 9.133], ["Ru", 8.212, 0.889, 9.151], ["Ru", 3.953, 9.042, 9.452], ["Ru", 11.823, 5.746, 9.472], ["Ru", 5.911, 2.213, 9.622], ["Ru", 9.201, 5.442, 9.722], ["Ru", 1.691, 10.276, 9.859], ["Ru", 3.241, 1.938, 9.899], ["Ru", 10.188, 10.008, 10.03], ["Ru", 6.888, 6.724, 10.118], ["Ru", 0.979, 3.185, 10.258], ["Ru", 4.227, 6.483, 10.334], ["Ru", 7.88, 11.26, 10.407], ["Ru", 9.468, 2.912, 10.469], ["Ru", 1.95, 7.756, 10.69], ["Ru", 5.281, 11.015, 10.713], ["Ru", 7.189, 4.161, 10.864], ["Ru", 10.463, 7.487, 10.883], ["Ru", 4.584, 3.91, 11.124], ["Ru", 1.32, 0.624, 11.137], ["Ru", 8.189, 8.749, 11.246], ["Ru", 9.83, 0.345, 11.332], ["Ru", 2.297, 5.168, 11.512], ["Ru", 5.57, 8.487, 11.543], ["Ru", 7.543, 1.612, 11.654], ["Ru", 10.807, 4.924, 11.77], ["Ru", 3.306, 9.735, 11.911], ["Ru", 4.938, 1.362, 11.946], ["Ru", 8.536, 6.189, 12.146], ["Ru", 11.785, 9.482, 12.163], ["Ru", 2.637, 2.625, 12.342], ["Ru", 5.913, 5.914, 12.387], ["Ru", 9.495, 10.735, 12.532], ["Ru", 11.134, 2.373, 12.581], ["Ru", 3.608, 7.191, 12.762], ["Ru", 6.896, 10.483, 12.767], ["Ru", 8.855, 3.623, 12.942], ["Ru", 0.985, 6.929, 12.996], ["Ru", 2.973, 0.08, 13.178], ["Ru", 6.232, 3.372, 13.196], ["Ru", 9.826, 8.193, 13.364], ["Ru", 1.969, 11.477, 13.414], ["Ru", 3.939, 4.636, 13.593], ["Ru", 7.208, 7.937, 13.609], ["Ru", 9.173, 1.083, 13.791], ["Ru", 1.335, 4.371, 13.827], ["Ru", 4.924, 9.196, 13.998], ["Ru", 6.575, 0.825, 14.012], ["Ru", 10.165, 5.636, 14.219], ["Ru", 2.3, 8.935, 14.242], ["Ru", 4.284, 2.084, 14.403], ["Ru", 7.556, 5.378, 14.45], ["Ru", 11.142, 10.193, 14.62], ["Ru", 1.65, 1.826, 14.663], ["Ru", 5.255, 6.641, 14.83], ["Ru", 8.528, 9.936, 14.863], ["Ru", 10.496, 3.089, 15.036], ["Ru", 2.631, 6.383, 15.074]], "upper_crystal": {"fills_the_heights_above_A": 15.156, "vectors_A": [[11.129, 0.0, 0.0], [1.6223, 11.665, 0.0], [-5.8868, -3.5539, 0.2078]], "atoms_A": [["Ru", 3.945, 4.634, 13.58], ["Ru", 2.639, 6.383, 15.07]]}}, "run_times": ["relaxations of the guest in the boundary's holes, on the learned potential PET-MAD (288 atoms): 645 s on 32 vCPUs (Intel Xeon).", "r²SCAN relaxation of the boundary with its guest, in our DFT code (288 atoms): 22 s on one H200.", "r²SCAN single points of the grains' perfect crystals, in our DFT code, 2 runs (2 atoms): 6 to 27 s each on one H200.", "r²SCAN relaxation of the clean boundary, in our DFT code (286 atoms): 12 s on one H200.", "relaxations of the guest in the perfect crystal's holes, on the learned potential PET-MAD (145 atoms): 95 s on 16 vCPUs (Intel Xeon).", "r²SCAN relaxation of the guest in the perfect crystal, in our DFT code, 3 runs (144 to 145 atoms): 184 to 344 s each on 16 vCPUs (AMD EPYC).", "r²SCAN single point of the perfect supercell, in our DFT code (144 atoms): 56 s on 16 vCPUs (AMD EPYC).", "r²SCAN single point of the guest in the perfect crystal, in our DFT code (145 atoms): 90 s on one H200.", "r²SCAN single point of the perfect supercell, in our DFT code (144 atoms): 72 s on one H200.", "PBEsol relaxation of the bulk, in our DFT code (2 atoms): 8 s on 16 vCPUs (AMD EPYC).", "PBEsol single point of the guest in the perfect crystal, in our DFT code (145 atoms): 56 s on one H200.", "PBEsol single point of the perfect supercell, in our DFT code (144 atoms): 40 s on one H200.", "RPBE relaxation of the bulk, in our DFT code (2 atoms): 9 s on 16 vCPUs (AMD EPYC).", "RPBE single point of the guest in the perfect crystal, in our DFT code (145 atoms): 57 s on one H200.", "RPBE single point of the perfect supercell, in our DFT code (144 atoms): 44 s on one H200.", "r²SCAN single point of the bicrystal with its guests, in our DFT code (288 atoms): 115 s on one H200.", "PBEsol single point of the bicrystal with its guests, in our DFT code (288 atoms): 56 s on one H200.", "PBEsol single points of the grains' perfect crystals, in our DFT code (2 atoms): 13 s on one H200.", "RPBE single point of the bicrystal with its guests, in our DFT code (288 atoms): 58 s on one H200.", "RPBE single points of the grains' perfect crystals, in our DFT code (2 atoms): 12 s on one H200.", "r²SCAN single point of the bicrystal, in our DFT code (286 atoms): 119 s on one H200.", "PBEsol single point of the bicrystal, in our DFT code (286 atoms): 53 s on one H200.", "RPBE single point of the bicrystal, in our DFT code (286 atoms): 68 s on one H200.", "r²SCAN transmission in our DFT code, 2 runs (431 to 432 atoms): 468 to 487 s each on one H200.", "PBEsol transmission in our DFT code, 2 runs (431 to 432 atoms): 419 to 428 s each on one H200.", "LAK transmission in our DFT code, 2 runs (431 to 432 atoms): 505 to 525 s each on one H200.", "r²SCAN relaxation of the boundary with its guests taken out again, in our DFT code (286 atoms): 28 s on one H200."]}